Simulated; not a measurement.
{"formula": "Tm3Os", "space_group": "Pnma", "property": "optical response and colour of a metal", "method": {"name": "r²SCAN", "program": "our DFT code", "known_error": "In our tests on 21 metals, its reflectance near 633 nm missed the measured one by 4 percentage points in the median, but by 19 to 28 in copper, TiN and AuAl₂, and in an earlier test by 38 in VN."}, "notes": ["The spectrum is that of independent particles, without local fields or spin–orbit coupling. The free electrons' damping isn't calculated, but taken as 0.1 eV. The transitions between bands are smeared by 0.1 eV, and their lifetimes, which would smooth peaks and dips, are left out.", "A reflectance is a flat surface's at normal incidence, and the colour is that of its mirror reflection in daylight. They and ε are means over polarisations. The film is free-standing and has that mean ε, and the sunlight is AM1.5G. The sphere is far smaller than the wavelength, and a value for a range is a mean over photon energy.", "The 4f electrons of Tm are held in the core, so every transition from or to them is missing.", "The lowest plasmon is taken as the first energy at which ε₁ rises through zero with an ε₂ under 2, or under 5 if that zero is sharp. The strongest peak of energy loss can lie far higher. Over 8 eV ε₁ often grazes zero, so the plasmon can be many eV wide, and another zero could have counted. Its energy hasn't been tested against measurement.", "The remaining notes are on the crystal's structure and ground state.", "Tm is calculated as trivalent, with its 4f electrons held in the core, so their moment and levels are left out. Its PAW file is pslibrary's, regenerated with an added f projector that was set by agreement with VASP.", "The ground state's values with spin–orbit coupling are our DFT code's without it, plus the changes that VASP finds in r²SCAN, since our DFT code can't add it with our PAW files that hold 4f electrons in the core."], "values": {"unscreened_plasma_energy_of_free_electrons_eV": 2.09, "polarisation_of_plasmon_and_onset": "none, as they are those of the mean ε", "lowest_plasmon_eV": 13.69, "interband_onset_eV": null, "reflectance_percent": {"450 nm": 51, "550 nm": 51, "633 nm": 51, "650 nm": 51}, "permittivity_at_633_nm": {"ε1": 3.8, "ε2": 20}, "interband_ε2": {"0.5 eV": 72, "0.75 eV": 50, "1 eV": 36, "1.25 eV": 25, "1.5 eV": 18, "2 eV": 20, "3 eV": 16, "5 eV": 6.5}, "colour_CIELAB": {"L*": 77, "a*": -1, "b*": 1, "C*": 1}, "sunlight_absorbed_by_an_opaque_piece_percent": 45, "daylight_through_a_10_nm_film_percent": 23, "width_of_hyperbolic_range_eV": 0.0, "absorption_of_a_small_sphere_in_water_um2_per_um3": {"400 to 700 nm": 14, "700 to 1350 nm": 6.0}, "mean_interband_ε2_from_800_to_2500_nm": 38}, "structure": {"cell": {"a": 7.285, "b": 8.846, "c": 6.202}, "sites": [["Tm", "4c", 0.0406, 0.25, 0.1265], ["Tm", "8d", 0.1739, 0.0626, 0.6679], ["Os", "4c", 0.3831, 0.25, 0.9642]], "relaxed_in": "r²SCAN", "starting_structure": "a calculated one from the Materials Project"}, "ground_state": {"method": "r²SCAN", "program": "our DFT code", "energy_above_hull_meV_per_atom": 0, "magnetic_order_without_4f_moments": "none"}, "notes_on_the_results": {"notes": ["The mean ε₁ first rises through zero at 0.32 eV, but with an ε₂ of 108 that is too damped to count as a plasmon. The lowest zero that is sharp, or has little loss, is the plasmon at 13.69 eV.", "The mean ε₂ of the transitions between bands is already over 1 at 0.3 eV, the lowest energy that is looked at, so no onset is given. A clear window, in which it stays under 1 just above the plasmon, is looked for only where the plasmon lies under 5 eV.", "At 633 nm, depending on the polarisation, it reflects 53% along a, 51% along b and 49% along c, a contrast of 4 points.", "The absorption of a small sphere of it in water has no strong, clear peak between 0.5 and 5 eV, but rises to 84 μm² per μm³ by 5 eV. The sphere's plasmon needs ε₁ near −3.5 and a small ε₂.", "From 2.22 eV to 3.06 eV, ε₁ is negative for one polarisation and positive for another, and that is the widest of several such stretches. But to count as hyperbolic it has to be larger in size than ε₂ in both, and no such range is 0.05 eV wide. Within that stretch it comes nearest at 2.56 eV, where ε is −2.0 + 18i along a, 2.5 + 17i along b and 0.15 + 15i along c."]}, "run_times": {"this_property": ["Our DFT code, r²SCAN single point with independent-particle optics (16 atoms, 160 k-points, 191 empty bands): 76 min on 16 vCPUs (AMD EPYC)."]}}